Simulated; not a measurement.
{"material": "amorphous HfO₂", "defect": "Ga in place of Hf", "method": "These results are calculated by density functional theory, in the hybrid HSE06 unless a key names another functional. The film is modelled by 6 periodic cells, with no surface, which were chosen from 12 for a low energy and a wide gap. First the learned potential PET-MAD-S 1.6 quenched them from the melt at about 70 K/ps, with springs to keep hot anions from pairing. r²SCAN then aged each by keeping whichever of over 100 local disturbances lowered it, and r²SCAN+rVV10 relaxed it to zero stress. Plain r²SCAN then relaxed its atoms once more. Each site is a random Hf atom of a cell. The film only relaxes about the defect, and isn't melted or annealed with it, so an impurity that was there during growth may be bonded otherwise. Our plane-wave PAW DFT code relaxed each charge at fixed volume and spin, first in r²SCAN (500 eV) from distorted starts and from the neighbouring charges' structures, and then in HSE06 (450 eV) from the best of those, at Γ. Spin–orbit coupling and zero-point motion are left out. Charged cells have Kumagai and Oba's correction, and vertical levels that of Gake et al., both in our own code, with the film's dielectric constants from perturbation theory in r²SCAN, at Γ in one to three of its cells.", "known_error": "In our tests, mostly on vacancies, H and main-group guests in oxides and nitrides, a site's thermodynamic level in HSE06 moved by 0.05 eV in VASP at the same structures (root mean square), by 0.2 in a cell four times as large, and by 0.2 with 60% more starts, which moved a mean of six sites by 0.1. Most hardly moved, and a few by 1 eV or more. Those starts moved HSE06's vertical levels by 0.4 eV, and formation energies in both HSE06 and r²SCAN by 0.2, apart from two sites in Si₃N₄. Where we compared them, HSE06's gaps of such cells lay from about 1.5 eV under measured ones (SiO₂ and AlN) to about 1 over (Nb₂O₅), so whether a level near an edge is in a real film's gap isn't settled.", "check_against_measurements": "In HSE06, eleven vertical levels in amorphous oxides were 0.9 eV from measured absorption, photoemission and detrapping energies (root mean square), which misses our bar of 0.6, though an absorption also has the attraction that these leave out. The error in a change was 1.2 eV, against 2.1 for predicting none. HSE06's thermodynamic levels in two silicate glasses failed against redox potentials in melts: under 80% of pairs were in order, and changes were worse than predicting none. A melt compensates each charge and these cells don't, and the errors follow the defect's charge, by about 1 eV for each unit.", "definitions": "A level is the Fermi level at which two relaxed charges are equal in energy, whatever barrier lies between them. A vertical level keeps the atoms of its first charge, and has no attraction between electron and hole. Each method's edges are its own highest filled and lowest empty levels of the same cell with nothing added. They can be tail states, and they and the film's own traps can lie on the miscoordinated atoms that a fast quench leaves. U is the level at which a charge gains an electron less that at which it loses one. It is given only at sites where every carrier is on or beside the defect, and the spin on the Ga changes in both steps with no bond between anions made or broken, so its mean needn't be the difference of the mean levels. A carrier counts as spread if under about half of it lies in a sphere of 15 atoms' volume. So small a cell can't hold a shallow, hydrogen-like state. A state with no unpaired electron is spin-restricted. Each method has its own state of each charge, which is the lowest that it found, except that one with a spread carrier has to be 0.7 eV lower to count, and one with a carrier trapped elsewhere 0.5 eV. Charges that weren't tried can be lower, as the film itself can trap further carriers. A bond is any contact within 0.45 Å of the covalent radii's sum that no third atom bridges at over 80°. Formation energies have the Fermi level at the method's own valence edge, and exchange atoms with α-Ga and hcp Hf. They leave out what the glass itself gained, where undoing the defect shows a gain. If the Ga held all the change, its formal valence would be the charge plus 4. An atom's spin or share is that in its Voronoi cell.", "charges_tried": ["0", "−1", "−2", "−3"], "site": "5 of 6", "place_angstrom": [0.79, 0.04, 7.75], "bonds_of_the_Hf_that_was_there_in_r2scan": "O at 2.05, O at 2.06, O at 2.08, O at 2.14, O at 2.16, O at 2.24, O at 2.25 Å", "the_host_cells_atoms_by_number_of_bonds_in_r2scan": {"Hf": {"5": 1, "6": 17, "7": 16, "8": 1, "9": 1}, "O": {"2": 2, "3": 48, "4": 22}}, "structure_before_relaxing_made_from_the_r2scan_host": {"lattice_angstrom": [[11.121, 0.202, -0.323], [0.203, 11.042, -0.149], [-0.323, -0.149, 10.817]], "positions_angstrom": {"Hf1": [4.98, 5.27, 3.17], "Hf2": [10.66, 5.91, 9.07], "Hf3": [10.78, 9.32, 4.62], "Hf4": [8.72, 0.39, 9.89], "Hf5": [2.32, 7.56, 9.04], "Hf6": [1.1, 0.61, 3.82], "Hf7": [5.89, 2.84, 9.09], "Hf8": [9.4, 3.11, 7.99], "Hf9": [2.0, 3.44, 8.98], "Hf10": [10.93, 4.09, 4.29], "Hf11": [3.6, 10.79, 1.56], "Hf12": [7.27, 9.58, 3.83], "Hf13": [7.41, 6.51, 8.43], "Hf14": [3.95, 2.83, 0.96], "Hf15": [3.06, 3.45, 5.33], "Hf16": [5.07, 8.08, 0.46], "Hf17": [4.77, 7.04, 6.09], "Hf18": [9.9, 5.91, 1.85], "Hf19": [1.32, 6.04, 6.31], "Hf20": [1.15, 1.34, 0.29], "Hf21": [9.69, 2.65, 1.61], "Hf22": [2.74, 8.35, 3.7], "Hf23": [10.43, 8.99, 8.41], "Hf24": [6.66, 0.23, 1.15], "Hf25": [2.11, 5.66, 0.87], "Hf26": [8.87, 1.4, 5.24], "Hf27": [3.83, 10.67, 5.91], "Hf28": [7.2, 9.42, 6.94], "Hf29": [5.41, 1.33, 4.02], "Hf30": [8.52, 8.48, 0.38], "Hf31": [6.93, 5.32, 0.62], "Hf32": [4.43, 10.72, 9.2], "Hf33": [6.43, 3.91, 5.71], "Hf34": [0.59, 8.79, 1.26], "Hf35": [8.18, 6.65, 5.09], "O36": [8.67, 4.35, 1.07], "O37": [10.14, 7.97, 1.64], "O38": [5.57, 1.1, 10.1], "O39": [9.6, 5.77, 3.84], "O40": [1.12, 7.64, 5.08], "O41": [0.56, 7.69, 10.29], "O42": [5.56, 6.47, 1.66], "O43": [5.19, 10.17, 0.38], "O44": [9.01, 8.42, 4.2], "O45": [1.25, 2.38, 4.8], "O46": [3.94, 3.25, 9.78], "O47": [5.96, 7.8, 7.59], "O48": [0.91, 9.47, 3.23], "O49": [6.46, 4.76, 9.46], "O50": [1.7, 5.43, 9.55], "O51": [2.92, 0.15, 7.9], "O52": [0.31, 6.98, 7.92], "O53": [10.58, -0.02, 9.11], "O54": [3.12, 10.57, 3.61], "O55": [3.07, 6.75, 7.3], "O56": [9.07, 7.45, 9.44], "O57": [3.5, 6.95, 0.02], "O58": [9.49, 2.67, 3.74], "O59": [3.82, 1.52, 5.39], "O60": [0.0, 3.83, 8.78], "O61": [4.81, 3.33, 3.99], "O62": [5.56, 10.47, 4.6], "O63": [1.73, 7.18, 2.15], "O64": [0.06, 5.55, 0.54], "O65": [4.97, 1.23, 2.02], "O66": [7.13, 9.21, 1.81], "O67": [4.55, 5.03, 5.66], "O68": [10.21, 1.58, 6.78], "O69": [8.44, 3.38, 6.28], "O70": [6.57, 8.01, 5.03], "O71": [6.51, 7.24, 10.26], "O72": [10.36, 2.31, -0.39], "O73": [5.53, 10.49, 7.42], "O74": [10.8, 5.14, 6.0], "O75": [7.87, 2.03, 8.84], "O76": [2.0, 3.34, 0.27], "O77": [7.16, 0.42, 3.14], "O78": [8.53, 7.67, 6.91], "O79": [7.39, 10.06, 10.35], "O80": [1.75, 4.89, 4.66], "O81": [3.7, 8.69, 5.56], "O82": [8.36, -1.0, 8.35], "O83": [6.99, 5.67, 6.59], "O84": [2.42, 1.56, 2.18], "O85": [3.38, 4.58, 2.01], "O86": [4.05, 6.82, 4.01], "O87": [1.18, 1.61, 9.02], "O88": [6.84, 5.29, 4.09], "O89": [5.77, 3.83, 1.31], "O90": [3.92, 8.78, 2.04], "O91": [2.39, 3.99, 7.09], "O92": [8.87, 5.04, 8.53], "O93": [8.27, 1.39, 0.86], "O94": [10.12, 9.84, -0.04], "O95": [8.08, 10.58, 5.48], "O96": [11.11, 1.24, 1.8], "O97": [1.44, 9.28, 8.47], "O98": [1.82, 10.35, 0.72], "O99": [5.49, 3.0, 7.24], "O100": [10.67, 9.74, 6.53], "O101": [1.69, 10.79, 5.66], "O102": [6.91, 2.06, 5.01], "O103": [10.45, 11.26, 4.11], "O104": [3.31, 0.96, -0.1], "O105": [8.13, 6.72, 1.45], "O106": [3.96, 8.71, 9.39], "O107": [11.02, 4.19, 2.27], "Ga108": [0.79, 0.04, 7.75]}}, "gap_in_hse06_ev": 5.72, "gap_in_r2scan_ev": 4.56, "levels": [{"charges": "0/−1", "above_valence_edge_in_hse06_ev": 1.19, "below_conduction_edge_in_hse06_ev": 4.52, "above_valence_edge_in_r2scan_ev": 0.5, "notes_on_hse06": ["Here the spin changes on the atoms beside the Ga, and hardly on the Ga itself."]}, {"charges": "−1/−2", "above_valence_edge_in_hse06_ev": 4.97, "below_conduction_edge_in_hse06_ev": 0.75, "above_valence_edge_in_r2scan_ev": 4.14}, {"charges": "−2/−3", "above_valence_edge_in_hse06_ev": 4.13, "below_conduction_edge_in_hse06_ev": 1.58, "above_valence_edge_in_r2scan_ev": 3.32}, {"charges": "−1/−3", "above_valence_edge_in_hse06_ev": 4.55, "below_conduction_edge_in_hse06_ev": 1.17, "above_valence_edge_in_r2scan_ev": 3.73}], "vertical_levels": [{"from_charge": "0", "to_charge": "−1", "above_valence_edge_in_hse06_ev": 2.89, "below_conduction_edge_in_hse06_ev": 2.83}, {"from_charge": "−1", "to_charge": "0", "above_valence_edge_in_hse06_ev": 0.04, "below_conduction_edge_in_hse06_ev": 5.68}, {"from_charge": "−2", "to_charge": "−1", "above_valence_edge_in_hse06_ev": 2.93, "below_conduction_edge_in_hse06_ev": 2.79}, {"from_charge": "−2", "to_charge": "−3", "above_valence_edge_in_hse06_ev": 5.5, "below_conduction_edge_in_hse06_ev": 0.22}, {"from_charge": "−3", "to_charge": "−2", "above_valence_edge_in_hse06_ev": 2.69, "below_conduction_edge_in_hse06_ev": 3.03}], "u_by_charge_in_hse06_ev": {"−2": -0.83}, "states_in_hse06": [{"charge": "0", "unpaired_electrons": 1, "carriers": "on or beside the defect", "lowest_of_the_charges_tried_at_fermi_levels": "below 1.19 eV", "formation_energy_in_r2scan_ev": 7.28, "bonds_of_the_added_Ga": "O at 1.89, O at 1.89, O at 1.91, O at 1.92, O at 2.08 Å", "atoms_with_most_spin": [{"atom": "O53", "spin": 0.78, "from_the_added_atom_angstrom": 2.1, "bonds": "Ga at 2.08, Hf at 2.19, Hf at 2.36 Å"}, {"atom": "O87", "spin": 0.11, "from_the_added_atom_angstrom": 1.9, "bonds": "Ga at 1.91, Hf at 2.06, Hf at 2.18 Å"}], "other_minima": [{"uncorrected_energy_over_this_in_hse06_ev": 0.06, "unpaired_electrons": 1}, {"uncorrected_energy_over_this_in_hse06_ev": 0.36, "unpaired_electrons": 1}], "unpaired_electrons_tried_in_either_method": [1], "starts": {"HSE06": 3, "r²SCAN": 10}, "largest_force_ev_per_angstrom": 0.031, "relaxed_positions_of_atoms_that_moved_over_0.15_angstrom": {"Hf3": [10.69, 9.03, 4.47], "Hf4": [8.71, 0.56, 9.7], "Hf6": [1.06, 0.47, 3.96], "Hf8": [9.35, 3.49, 7.48], "Hf9": [1.91, 3.29, 8.98], "Hf10": [10.72, 3.86, 4.44], "Hf11": [3.76, 10.81, 1.63], "Hf12": [7.2, 9.43, 3.81], "Hf13": [7.26, 6.55, 8.44], "Hf20": [1.31, 1.32, 0.45], "Hf23": [10.4, 8.97, 8.26], "Hf24": [6.81, 0.24, 1.17], "Hf26": [8.75, 1.16, 4.81], "Hf33": [6.23, 4.0, 5.69], "Hf35": [8.12, 6.43, 5.17], "O38": [5.76, 1.07, 9.99], "O40": [1.12, 7.49, 5.03], "O41": [0.69, 7.48, 10.37], "O43": [5.34, 10.16, 0.39], "O44": [8.88, 8.19, 4.13], "O47": [5.87, 7.94, 7.7], "O53": [10.31, 0.28, 8.23], "O57": [3.57, 6.86, -0.09], "O58": [9.27, 2.55, 3.47], "O60": [-0.14, 3.69, 8.9], "O62": [5.52, 10.47, 4.44], "O65": [5.14, 1.23, 2.04], "O66": [7.3, 9.28, 1.8], "O67": [4.31, 5.0, 5.51], "O68": [9.93, 2.3, 5.95], "O69": [8.25, 4.41, 5.96], "O72": [10.5, 1.96, -0.35], "O74": [10.79, 4.91, 6.2], "O75": [8.01, 2.26, 8.59], "O77": [7.33, 0.44, 3.22], "O78": [8.38, 7.53, 6.93], "O79": [7.61, 10.11, 10.37], "O80": [1.56, 4.77, 4.71], "O83": [6.38, 5.78, 6.73], "O84": [2.62, 1.6, 2.17], "O87": [1.15, 1.37, 9.1], "O88": [6.7, 5.41, 4.09], "O91": [2.34, 3.82, 7.08], "O92": [8.82, 5.19, 8.46], "O93": [8.27, 1.52, 0.72], "O94": [10.42, 9.93, -0.41], "O95": [8.04, 10.42, 5.37], "O96": [11.25, 1.27, 1.92], "O97": [1.29, 9.3, 8.58], "O98": [1.97, 10.36, 0.77], "O100": [10.52, 9.32, 6.33], "O101": [1.71, 10.85, 5.86], "O102": [6.95, 2.12, 5.22], "O103": [10.47, 11.03, 4.06], "O104": [3.48, 0.93, -0.06], "Ga108": [1.15, -0.07, 7.86]}}, {"charge": "−1", "unpaired_electrons": 0, "lowest_of_the_charges_tried_at_fermi_levels": "above 1.19 eV and below 4.55 eV", "formation_energy_in_r2scan_ev": 7.78, "correction_included_in_hse06_ev": 0.29, "bonds_of_the_added_Ga": "O at 1.92, O at 1.92, O at 1.93, O at 1.93, O at 1.95 Å", "unpaired_electrons_tried_in_either_method": [0], "starts": {"HSE06": 1, "r²SCAN": 12}, "largest_force_ev_per_angstrom": 0.03, "relaxed_positions_of_atoms_that_moved_over_0.15_angstrom": {"Hf3": [10.6, 8.82, 4.11], "Hf4": [8.81, 0.43, 9.66], "Hf6": [0.96, 0.41, 4.05], "Hf8": [9.38, 3.48, 7.49], "Hf10": [10.69, 3.8, 4.44], "Hf11": [3.73, 10.84, 1.65], "Hf12": [7.09, 9.4, 3.79], "Hf13": [7.27, 6.56, 8.47], "Hf15": [2.93, 3.37, 5.25], "Hf19": [1.24, 5.89, 6.31], "Hf20": [1.33, 1.38, 0.46], "Hf23": [10.26, 8.95, 7.88], "Hf26": [8.71, 1.07, 4.84], "Hf28": [7.01, 9.34, 6.88], "Hf30": [8.68, 8.54, 0.35], "Hf33": [6.24, 3.97, 5.69], "Hf34": [0.72, 8.81, 1.16], "Hf35": [8.08, 6.42, 5.19], "O37": [10.26, 8.07, 1.8], "O38": [5.71, 1.08, 10.03], "O39": [9.69, 5.74, 3.99], "O40": [1.1, 7.43, 4.93], "O41": [0.74, 7.44, 10.44], "O44": [8.69, 8.12, 4.04], "O47": [5.8, 7.9, 7.73], "O51": [2.94, 0.05, 8.01], "O52": [0.23, 6.85, 7.94], "O53": [10.32, 0.0, 8.31], "O55": [2.94, 6.67, 7.26], "O57": [3.62, 6.84, -0.08], "O58": [9.27, 2.47, 3.5], "O60": [-0.15, 3.72, 8.94], "O62": [5.43, 10.45, 4.45], "O65": [5.14, 1.24, 2.05], "O67": [4.33, 4.98, 5.53], "O68": [9.9, 2.19, 5.99], "O69": [8.27, 4.36, 5.94], "O70": [6.42, 7.99, 5.15], "O72": [10.51, 1.94, -0.33], "O74": [10.81, 4.8, 6.21], "O75": [8.05, 2.21, 8.6], "O78": [8.37, 7.54, 6.93], "O79": [7.55, 10.09, 10.35], "O80": [1.55, 4.75, 4.69], "O82": [8.2, -1.1, 8.25], "O83": [6.41, 5.77, 6.72], "O84": [2.66, 1.66, 2.15], "O87": [1.21, 1.47, 9.13], "O88": [6.71, 5.37, 4.08], "O91": [2.34, 3.84, 7.07], "O92": [8.82, 5.19, 8.44], "O93": [8.28, 1.47, 0.71], "O94": [10.3, 9.9, -0.14], "O95": [7.95, 10.38, 5.37], "O96": [11.28, 1.3, 1.96], "O97": [1.23, 9.16, 8.43], "O100": [10.42, 9.11, 6.01], "O101": [1.62, 10.91, 5.93], "O102": [6.94, 2.09, 5.21], "O103": [10.36, 10.88, 3.97], "O104": [3.47, 0.95, -0.05], "O105": [8.3, 6.75, 1.37], "O106": [3.83, 8.76, 9.47], "O107": [10.94, 4.09, 2.4], "Ga108": [1.02, -0.06, 7.99]}}, {"charge": "−2", "unpaired_electrons": 1, "carriers": "on or beside the defect", "formation_energy_in_r2scan_ev": 11.92, "correction_included_in_hse06_ev": 0.69, "bonds_of_the_added_Ga": "O at 1.92, O at 1.92, O at 1.93, O at 2.00 Å", "atoms_with_most_spin": [{"atom": "Ga108", "spin": 0.42}, {"atom": "Hf23", "spin": 0.12, "from_the_added_atom_angstrom": 3.0, "bonds": "O at 2.05, O at 2.10, O at 2.10, O at 2.16, O at 2.18, O at 2.19 Å"}], "unpaired_electrons_tried_in_either_method": [1], "starts": {"HSE06": 1, "r²SCAN": 18}, "largest_force_ev_per_angstrom": 0.044, "relaxed_positions_of_atoms_that_moved_over_0.15_angstrom": {"Hf2": [10.63, 6.08, 9.35], "Hf3": [10.63, 9.01, 4.08], "Hf4": [8.7, 0.66, 9.7], "Hf7": [5.62, 2.9, 9.28], "Hf8": [9.02, 3.73, 7.8], "Hf9": [1.65, 3.27, 9.09], "Hf10": [10.48, 4.03, 4.55], "Hf12": [7.12, 9.52, 3.79], "Hf13": [6.91, 6.39, 8.28], "Hf15": [2.58, 3.36, 5.43], "Hf17": [4.65, 7.14, 6.12], "Hf18": [9.94, 5.85, 2.03], "Hf19": [0.81, 6.56, 6.3], "Hf20": [1.07, 1.02, 0.25], "Hf22": [2.87, 8.51, 3.75], "Hf23": [10.49, 9.16, 8.08], "Hf25": [2.23, 5.81, 0.87], "Hf26": [8.78, 1.23, 4.96], "Hf27": [3.94, 10.91, 5.83], "Hf29": [5.67, 1.54, 3.97], "Hf30": [8.55, 8.59, 0.26], "Hf33": [5.96, 4.0, 5.88], "Hf34": [0.64, 8.68, 1.38], "Hf35": [8.24, 6.56, 5.23], "O37": [10.78, 7.56, 2.53], "O39": [9.02, 5.34, 3.76], "O40": [1.29, 7.76, 4.85], "O41": [0.93, 7.47, 10.58], "O42": [5.77, 6.4, 1.75], "O44": [8.71, 8.18, 4.03], "O45": [0.93, 2.39, 4.69], "O46": [3.67, 3.11, 9.74], "O47": [5.78, 8.02, 7.67], "O48": [1.05, 9.55, 3.19], "O52": [0.32, 7.0, 8.22], "O53": [10.44, -0.39, 9.82], "O55": [2.76, 6.8, 7.16], "O56": [9.54, 7.95, 9.59], "O57": [3.77, 6.79, -0.08], "O58": [9.23, 2.51, 3.54], "O59": [3.95, 1.8, 5.09], "O60": [-0.25, 4.02, 8.68], "O61": [5.65, 3.52, 3.67], "O62": [5.57, 10.67, 4.48], "O63": [2.11, 7.3, 2.17], "O64": [0.16, 5.54, 0.78], "O67": [4.07, 4.68, 5.2], "O68": [9.67, 2.74, 6.09], "O69": [7.73, 4.8, 6.66], "O70": [6.43, 8.27, 5.23], "O73": [5.59, 10.62, 7.36], "O74": [10.11, 5.73, 5.89], "O75": [7.95, 2.29, 8.67], "O76": [1.86, 3.1, 0.32], "O77": [7.33, 0.48, 3.17], "O78": [8.19, 7.55, 7.08], "O79": [7.58, 10.16, 10.21], "O80": [1.19, 4.86, 5.23], "O81": [3.7, 8.93, 5.66], "O82": [8.54, -0.74, 8.06], "O83": [5.42, 5.61, 7.19], "O86": [4.06, 6.93, 4.13], "O87": [0.91, 1.38, 9.02], "O88": [6.42, 5.79, 4.69], "O89": [5.77, 3.69, 0.72], "O90": [4.23, 8.85, 2.14], "O91": [2.34, 3.23, 7.27], "O92": [8.76, 5.46, 8.95], "O94": [9.9, 9.55, 1.27], "O95": [8.09, 10.43, 5.34], "O98": [1.95, 10.16, 0.84], "O99": [5.32, 2.91, 7.4], "O100": [10.58, 8.62, 6.05], "O101": [1.87, 11.12, 5.69], "O102": [6.98, 2.16, 5.38], "O103": [10.51, 11.07, 4.18], "O105": [8.43, 6.8, 1.15], "O107": [10.93, 4.13, 2.52], "Ga108": [1.12, 0.01, 7.69]}}, {"charge": "−3", "unpaired_electrons": 0, "carriers": "on or beside the defect", "lowest_of_the_charges_tried_at_fermi_levels": "above 4.55 eV", "formation_energy_in_r2scan_ev": 15.24, "correction_included_in_hse06_ev": 1.23, "bonds_of_the_added_Ga": "O at 1.99, O at 2.02, O at 2.06, Hf at 2.80 Å", "unpaired_electrons_tried_in_either_method": [0, 2], "starts": {"HSE06": 1, "r²SCAN": 33}, "largest_force_ev_per_angstrom": 0.037, "relaxed_positions_of_atoms_that_moved_over_0.15_angstrom": {"Hf2": [10.65, 6.12, 9.37], "Hf3": [10.64, 9.02, 4.07], "Hf4": [8.71, 0.67, 9.71], "Hf7": [5.65, 2.88, 9.28], "Hf8": [9.04, 3.76, 7.83], "Hf9": [1.68, 3.31, 9.1], "Hf10": [10.5, 4.04, 4.55], "Hf13": [6.92, 6.4, 8.28], "Hf15": [2.59, 3.36, 5.42], "Hf17": [4.65, 7.17, 6.13], "Hf18": [9.94, 5.85, 2.03], "Hf19": [0.82, 6.57, 6.3], "Hf20": [1.06, 1.05, 0.24], "Hf22": [2.89, 8.52, 3.74], "Hf23": [10.61, 9.25, 8.04], "Hf25": [2.24, 5.78, 0.89], "Hf26": [8.84, 1.23, 5.02], "Hf27": [3.91, 10.93, 5.85], "Hf29": [5.71, 1.54, 3.98], "Hf30": [8.58, 8.6, 0.26], "Hf33": [5.98, 4.0, 5.88], "Hf34": [0.65, 8.68, 1.38], "Hf35": [8.25, 6.58, 5.24], "O37": [10.8, 7.55, 2.54], "O39": [9.03, 5.35, 3.77], "O40": [1.31, 7.77, 4.85], "O41": [0.95, 7.4, 10.64], "O42": [5.8, 6.4, 1.76], "O44": [8.72, 8.2, 4.03], "O45": [0.94, 2.43, 4.65], "O46": [3.69, 3.11, 9.73], "O47": [5.79, 8.03, 7.67], "O48": [1.07, 9.55, 3.19], "O52": [0.33, 7.0, 8.22], "O53": [10.44, -0.34, 9.87], "O55": [2.78, 6.81, 7.16], "O56": [9.6, 8.0, 9.63], "O57": [3.8, 6.78, -0.02], "O58": [9.24, 2.5, 3.57], "O59": [3.99, 1.83, 5.09], "O60": [-0.23, 4.06, 8.69], "O61": [5.71, 3.53, 3.68], "O62": [5.58, 10.68, 4.5], "O63": [2.12, 7.29, 2.19], "O64": [0.16, 5.51, 0.78], "O67": [4.09, 4.67, 5.19], "O68": [9.7, 2.77, 6.12], "O69": [7.74, 4.81, 6.68], "O70": [6.44, 8.29, 5.24], "O73": [5.57, 10.64, 7.38], "O74": [10.12, 5.74, 5.89], "O75": [7.95, 2.31, 8.68], "O76": [1.9, 3.2, 0.35], "O77": [7.33, 0.47, 3.16], "O78": [8.19, 7.56, 7.09], "O79": [7.6, 10.17, 10.23], "O80": [1.2, 4.88, 5.23], "O81": [3.69, 8.95, 5.66], "O82": [8.53, -0.73, 8.09], "O83": [5.43, 5.62, 7.19], "O86": [4.09, 6.95, 4.15], "O87": [0.93, 1.46, 9.08], "O88": [6.45, 5.8, 4.7], "O89": [5.79, 3.7, 0.71], "O90": [4.23, 8.85, 2.14], "O91": [2.34, 3.25, 7.26], "O92": [8.76, 5.49, 8.97], "O93": [8.26, 1.48, 0.73], "O94": [9.91, 9.54, 1.32], "O95": [8.1, 10.45, 5.36], "O97": [1.46, 9.18, 8.64], "O98": [1.95, 10.17, 0.84], "O99": [5.34, 2.92, 7.4], "O100": [10.6, 8.6, 6.04], "O101": [1.9, 11.26, 5.62], "O102": [7.02, 2.16, 5.4], "O103": [10.52, 11.07, 4.16], "O105": [8.45, 6.8, 1.15], "O107": [10.92, 4.12, 2.52], "Ga108": [0.88, 0.11, 7.58]}}]}